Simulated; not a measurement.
{"formula": "Ba3NiTa2O9", "space_group": "P-3m1", "property": "relaxed structure and ground state", "method": {"name": "PBE0", "program": "dft", "in_general": "The crystal is relaxed with density functional theory in a plane-wave PAW code, using PBE0, a hybrid functional with a quarter of exact exchange, with spin. DFT starts from a learned potential's guess (PET-MAD or PET-OMat) where that lies near the starting structure, and from the starting structure too where the guess goes far. A few collinear magnetic orders are tried wherever a moment survives, and the relaxation keeps the starting symmetry unless such an order lowers it. All this is at 0 K, for perfectly ordered crystals, without zero-point energy, spin–orbit coupling, a Hubbard U or long-range dispersion forces. Here r²SCAN relaxes each crystal first and searches its magnetic orders. PBE0 then relaxes it again on a coarser k-mesh, and its energy is corrected to the usual mesh by the change that r²SCAN shows between the two. In HSE06, where we tested it, that leaves an error of about 2 meV per atom in an insulator, and up to 20 in a metal. Where both functionals give a crystal no moments and a gap of over 0.15 eV, and r²SCAN shows that the coarser mesh displaces its structure, that is corrected in the same way.", "caveats": ["Elemental Ni's magnetic order and energy are in doubt, since its d orbitals have several states. In our tests in HSE06, a ferromagnet of lower symmetry lay 0.05 eV per atom below the cubic one that was compared."]}, "notes": ["Elemental Ni's magnetic order and energy are in doubt, since its d orbitals have several states. In our tests in HSE06, a ferromagnet of lower symmetry lay 0.05 eV per atom below the cubic one that was compared."], "structure": {"cell": {"a": 5.754, "c": 7.08}, "sites": [["Ba", "1a", 0, 0, 0], ["Ba", "2d", "1/3", "2/3", 0.3387], ["Ni", "1b", 0, 0, 0.5], ["Ta", "2d", "1/3", "2/3", 0.8233], ["O", "3e", 0.5, 0, 0], ["O", "6i", 0.1717, 0.8283, 0.6754]], "relaxed_in": "PBE0", "starting_structure": "a measured one from the Crystallography Open Database", "before_relaxation": {"space_group": "P-3m1", "cell": {"a": 5.755, "c": 7.075}, "sites": [["Ba", "1a", 0, 0, 0], ["Ba", "2d", "1/3", "2/3", 0.3365], ["Ni", "1b", 0, 0, 0.5], ["Ta", "2d", "1/3", "2/3", 0.8226], ["O", "3e", 0.5, 0, 0], ["O", "6i", 0.1695, 0.8305, 0.6743]]}}, "values": {"volume_Å3_per_atom": 13.53, "density_g_per_cm3": 7.99, "formation_energy_eV_per_atom": -2.957, "band_gap_eV": 5.76, "least_direct_gap_eV": 5.91, "magnetic_order": "antiferromagnetic", "net_spin_moment_μB_per_formula_unit": 0.0, "largest_atomic_spin_moment_μB": 1.75}, "measured": ["Measured at an unlisted temperature: a = 5.755 Å and c = 7.075 Å (Lufaso, Chemistry of Materials, 2004; COD 4000402). The relaxed volume is the same. In the measured cell, the relaxed fractional coordinates put every atom within 0.03 Å of its measured place."], "notes_on_the_results": {"notes": ["Relaxed Ba₃NiTa₂O₉: space group P-3m1, 15 atoms in the primitive cell, 13.53 Å³ per atom, 7.99 g/cm³", "Neighbours: Ba1 has 12 O (6 at 2.87 and 6 at 2.88 Å) [BaO₁₂ cuboctahedron]. Ba2 has 12 O (9 at 2.88 and 3 at 2.92 Å) [BaO₁₂ cuboctahedron]. Ni has 6 O at 2.11 Å [NiO₆ octahedron]. Ta has 6 O (3 at 1.92 and 3 at 2.08 Å) [TaO₆ octahedron]. O1 has 2 Ta at 2.08 Å (180° apart) and 4 Ba (2 at 2.88 and 2 at 2.92 Å). O2 has 1 Ta at 1.92 Å, 1 Ni at 2.11 Å (Ta–O–Ni 177°) and 4 Ba (1 at 2.87 and 3 at 2.88 Å). The shortest Ba–Ta distance is 3.43 Å and Ba–Ni 3.51 Å.", "Formation energy: −2.957 eV per atom, from bcc Ba (space group Im-3m), fcc Ni (space group Fm-3m, antiferromagnetic in the lowest state that our search found in PBE0, unlike the real metal), bcc Ta (space group Im-3m) and O₂ molecules.", "Magnetism: antiferromagnetic, with no net moment. Spins are opposed in 2/3 of the Ni–Ni pairs at 5.75 Å and in none at 7.08 Å. The spins form alternating (100) layers, 5.0 Å apart. The moments within atomic spheres, whose radii are about 0.4 of each atom's shortest bond and so grow with it, are Ni ±1.75, O2 ±0.04 μB. r²SCAN searched the magnetic orders from five collinear starts, and its best with opposed spins was then relaxed in PBE0, as were parallel spins. In PBE0 it lies 1.0 meV per Ni below them, which is too little to rank them. In r²SCAN itself, the best order with opposed spins lies 1.4 meV per Ni below parallel spins.", "r²SCAN had relaxed the crystal to 13.56 Å³ per atom.", "Band gap (PBE0): 5.76 eV, indirect. The least direct gap is 5.91 eV. That is in the zone of the magnetic cell, which is twice as large as the crystal's primitive cell and folds its bands. On this structure r²SCAN's gap is 3.13 eV, and direct."]}, "run_times": {"this_calculation": ["r²SCAN single point, 8 runs: from 12 s (15 atoms, 36 k-points, light settings) to 35 s (30 atoms, 18 k-points, spin-polarised, light settings) on 4 vCPUs, summing to 2.7 min.", "r²SCAN single point, 6 runs (spin-polarised): from 6 s (15 atoms, 243 k-points) to 29 s (30 atoms, 144 k-points) on 16 vCPUs (AMD EPYC), summing to 72 s.", "r²SCAN relaxation (15 atoms, 4×4×4 k-mesh, spin-polarised, 6 steps): 9 s on 16 vCPUs (AMD EPYC).", "PBE0 single point, 2 runs (spin-polarised): 17 s (15 atoms, 36 k-points) and 52 s (30 atoms, 18 k-points) on 16 vCPUs (AMD EPYC).", "PBEsol+U single point, 2 runs (spin-polarised): 5 s (15 atoms, 18 k-points) and 9 s (30 atoms, 8 k-points) on 4 vCPUs (AMD EPYC).", "PBE0 single point, 2 runs (spin-polarised): 62 s (15 atoms, 36 k-points) and 6.0 min (30 atoms, 18 k-points) on 16 vCPUs.", "PBE0 relaxation, 2 runs (spin-polarised, 6 steps): 64 s (15 atoms, 36 k-points) and 2.2 min (30 atoms, 18 k-points) on 16 vCPUs (AMD EPYC).", "r²SCAN single point with band energies, 2 runs (30 atoms, 96 k-points, spin-polarised): 22 s (bands at 26 k-points) and 61 s (bands at 74 k-points) on 16 vCPUs (AMD EPYC).", "PBE0 single point with band energies (30 atoms, 18 k-points, bands at 6 k-points, spin-polarised): 43 s on 16 vCPUs (AMD EPYC).", "Together these used 4.2 vCPU-hours."]}}